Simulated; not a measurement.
{"formula": "La3CoIn", "space_group": "P1", "property": "magnetic ground state among collinear orders", "method": {"name": "r²SCAN", "program": "dft", "known_error": "On metals of V to Ni other than oxides and halides in our tests, it told rightly whether a magnet has a net moment or is an antiferromagnet in 82 of 96, made strong magnets' net moments 14% too large on average, and gave moments to 13 of 22 that have no magnetic order. Its competing phases and elements may have used any of our builds. Put on one zero, their energies agreed within 0.13 meV per atom in nine of ten, but about one magnetic run in fifty ended in another state."}, "notes": ["r²SCAN puts the magnetic metals Cr, Fe and Co too low in energy beside many of their compounds, so one that has been made can seem unstable, most of all where that element is among its competing phases."], "caution": "Some of these results are doubtful; see the notes after them.", "values": {"magnetic_order": "none", "kind_of_order_is_decided_in_this_method": true, "net_moment_μB_per_formula_unit": 0.0}, "structure": {"cell": {"a": 6.133, "b": 7.069, "c": 7.379, "alpha": 82.68, "beta": 88.86, "gamma": 65.55}, "sites": [["La", "1a", 0, 0, 0], ["La", "1a", 0.0219, 0.5172, 0.3117], ["La", "1a", 0.4128, 0.152, 0.7777], ["La", "1a", 0.5047, 0.6327, 0.5725], ["La", "1a", 0.5446, 0.512, 0.0663], ["La", "1a", 0.9251, 0.0685, 0.4803], ["Co", "1a", 0.0913, 0.3559, 0.063], ["Co", "1a", 0.825, 0.317, 0.7769], ["In", "1a", 0.4671, 0.0431, 0.2498], ["In", "1a", 0.9776, 0.6342, 0.7704]], "relaxed_in": "r²SCAN", "starting_structure": "a calculated one from the Alexandria database"}, "ground_state": {"method": "r²SCAN", "program": "dft", "energy_above_hull_meV_per_atom": 63}, "notes_on_the_results": {"notes": ["Another structure of this formula, one built by analogy with a form of La₃CoTl, in space group P6_3/mmc, lies 62 meV per atom below the crystal.", "No lower state came from starting with parallel or opposed spins. The relaxation ended with a net 0.07 μB in its cell of 10 atoms, which counts as only a trace, so the final run had no spin."]}}